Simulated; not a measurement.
{"formula": "Sr2Ru2Ga3", "space_group": "C2/m", "property": "optical response and colour of a metal", "method": {"name": "r²SCAN", "program": "dft", "known_error": "In our tests on 21 metals, its reflectance near 633 nm missed the measured one by 4 percentage points in the median, but by 19 to 28 in copper, TiN and AuAl₂, and in an earlier test by 38 in VN."}, "notes": ["The spectrum is that of independent particles, without local fields or spin–orbit coupling. The free electrons' damping isn't calculated, but taken as 0.1 eV. The transitions between bands are smeared by 0.1 eV, and their lifetimes, which would smooth peaks and dips, are left out.", "A reflectance is a flat surface's at normal incidence, and the colour is that of its mirror reflection in daylight. They and ε are means over polarisations. The film is free-standing and has that mean ε, and the sunlight is AM1.5G. The sphere is far smaller than the wavelength, and a value for a range is a mean over photon energy.", "The lowest plasmon is taken as the first energy at which ε₁ rises through zero with an ε₂ under 2, or under 5 if that zero is sharp. The strongest peak of energy loss can lie far higher. Over 8 eV ε₁ often grazes zero, so the plasmon can be many eV wide, and another zero could have counted. Its energy hasn't been tested against measurement."], "structure": {"cell": {"a": 11.188, "b": 3.962, "c": 7.748, "beta": 118.67}, "sites": [["Sr", "4i", 0.3616, 0, 0.2383], ["Ru", "4i", 0.3785, 0, 0.794], ["Ga", "2a", 0, 0, 0], ["Ga", "4i", 0.1625, 0, 0.4401]], "relaxed_in": "r²SCAN", "starting_structure": "a calculated one from the Alexandria database"}, "values": {"unscreened_plasma_energy_of_free_electrons_eV": 3.18, "least_unscreened_plasma_energy_over_polarisations_eV": 1.89, "polarisation_of_plasmon_and_onset": "in the direction in which the crystal conducts best", "lowest_plasmon_eV": 13.22, "interband_onset_eV": null, "reflectance_percent": {"450 nm": 41, "550 nm": 48, "633 nm": 54, "650 nm": 54}, "permittivity_at_633_nm": {"ε1": -4.2, "ε2": 14}, "interband_ε2": {"0.5 eV": 42, "0.75 eV": 24, "1 eV": 28, "1.25 eV": 27, "1.5 eV": 23, "2 eV": 13, "3 eV": 9.2, "5 eV": 5.3}, "plasmonic_quality_−ε1/ε2_at_633_nm": 0.3, "colour_CIELAB": {"L*": 75, "a*": 2, "b*": 8, "C*": 9}, "sunlight_absorbed_by_an_opaque_piece_percent": 47, "daylight_through_a_10_nm_film_percent": 37, "width_of_hyperbolic_range_eV": 0.0, "absorption_of_a_small_sphere_in_water_um2_per_um3": {"400 to 700 nm": 21, "700 to 1350 nm": 5.9}, "mean_interband_ε2_from_800_to_2500_nm": 27}, "ground_state": {"method": "r²SCAN", "program": "dft", "energy_above_hull_meV_per_atom": 71, "magnetic_order": "none"}, "notes_on_the_results": {"notes": ["The free electrons' plasma energy is 3.18 eV (4.4 along b, 2.8 at 58° from a and 1.9 at 29° from c). The plasmon is given for light polarised in the direction in which the crystal conducts best. With the transitions between bands, the lowest plasmon lies at 13.22 eV, where that polarisation's ε₁ rises through zero and ε₂, with the free electrons' part, is 0.74.", "For light polarised in the direction in which the crystal conducts best, the ε₂ of the transitions between bands is already over 1 at 0.3 eV, the lowest energy that is looked at, so no onset is given. A clear window, in which it stays under 1 just above the plasmon, is looked for only where the plasmon lies under 5 eV.", "At 633 nm, by axis, ε is −12 + 18i along b, −4.6 + 13i at 59° from a and 4.0 + 11i at 31° from c. Depending on the polarisation, the reflectance runs from 40 to 68%, a contrast of 28 points.", "The absorption of a small sphere of it in water has no strong, clear peak between 0.5 and 5 eV, but rises to 67 μm² per μm³ by 5 eV. The sphere's plasmon needs ε₁ near −3.5 and a small ε₂.", "From 3.97 eV to 7.96 eV, ε₁ is negative for one polarisation and positive for another, and that is the widest of several such stretches. But to count as hyperbolic it has to be larger in size than ε₂ in both, and no such range is 0.05 eV wide. Within that stretch it comes nearest at 4.58 eV, where ε is −2.1 + 5.3i along b and 2.0 + 4.9i at 22° from a."]}, "run_times": {"this_property": ["r²SCAN single point with independent-particle optics (7 atoms, 432 k-points, 216-point k-mesh for the optics, 111 bands, k·p interpolation between the k-points): 2.2 min on 4 vCPUs (Intel Xeon)."]}}